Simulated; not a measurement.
{"property": "binding of a point defect to a dislocation", "host": "BN", "host_structure": "zinc-blende", "dislocation": "perfect screw dislocation", "burgers_vector": "1/2⟨110⟩, 2.55 Å long", "line": "⟨110⟩", "form": "another bonding, which relaxed from the start 'shuffle set, in the middle of a six-membered ring' (rings as seen along the line)", "defect": "Mg in place of B", "series": ["Substitutes for B, and its vacancy, at the perfect screw dislocation (glide set) in c-BN, by defect", "Mg in place of B at the dislocations of c-BN, by dislocation"], "definition": "The defect's energy in the perfect crystal less that at its best place found at the core, each over the same cell without it, so that a positive value means attraction. The defect is defined by the atoms added and removed, and may take any shape. The main value has the Fermi level at the middle of each method's own gap, and on each side the charge that HSE06 makes stable there, among those found. The cores' own bands keep their filling.", "cell": "A periodic cell of 576 atoms, 10.2 Å long along the line, has two straight dislocations of opposite sign. Each lies 13 Å from the nearest other, and the cell was strained to cancel its mean stress, except along the line. They were begun undissociated, and the cell is too small for widely split partials. One dislocation takes the defect.", "method": "Plane-wave PAW DFT in our DFT code, at 0 K, with no vibrations or spin–orbit coupling. Every run has a cutoff of 330 eV (the middle of its fade, and below the program's default for many elements) and Gaussian smearing of 0.01 eV. r²SCAN relaxed the structures, at its own lattice. The values in HSE06 and a dielectric-dependent r²SCAN hybrid (22.4% exact exchange, which is 1/ε∞ in r²SCAN) are single points on those. Each supercell's energy follows our DFT code's search for lower electronic states, magnetic ones included. The reference is a perfect supercell of 576 atoms with the same length along the line. Forces are under 0.02 eV/Å, at the k-point (¼, ¼, ¼). Charged cells have Kumagai and Oba's correction, with r²SCAN's static permittivity (a mean of 6.9), and the two cells are aligned by the potential at the atoms farthest from the cores. A charge counts only where our own test finds its carriers bound to the defect, and not spread through the cell or along a core. A carrier that only a hybrid's own relaxation would trap is missed.", "search": "At the core the learned potential PET-MAD made 53 relaxations, from unlike sites and from random leaps. At each charge of the main search another learned potential relaxed 30 starts. DFT relaxed 7 structures: the lowest of those and some sites picked for their strain or bonding, and at other charges its own lowest. The perfect crystal was searched likewise, with 6 in DFT.", "known_errors": "This kind of calculation missed its small check against measurements. In Si, r²SCAN binds neutral O 44% and neutral B 90% more strongly than measured, and neutral Au 53% more weakly, though measurements average over sites. A weaker check of sites, mostly against images of nitride alloys, passed with 9 of 10: in eight cases in GaN, AlN and diamond (four from one experiment) r²SCAN puts the solute on the observed side of the core, as its size alone would, and in GaN it picks the dislocation that gathers more Al, but not the one that gathers more Mg. Binding energies in other hosts, and the charge levels, are unchecked. In 15 repeats, a cell with 1.8 times the atoms changed r²SCAN's binding by 0.025 eV (3%) on average, and by up to 0.08 eV (20%) for a charged dopant in GaAs. In 5, a longer line changed it by 0.016 eV (1%) on average. In 29 random cases, two searches from different seeds, one twice as wide and neither with exchanges of atoms, gave main values within 0.05 eV in 25. For a vacancy and an interstitial in SiC they differed by 0.6 and 0.7 eV (19 and 66%). In 6 cases the energy at some charge differed by over 0.1 eV, so the other charges and the levels are less sure. On 67 bindings in 14 semiconductors, r²SCAN in VASP differed by 0.024 eV (2%) on average, and at most by 0.18 eV (43%), for Cu in InP. That leaves out five in which VASP ended in another spin state, and those in which it gave no value. In 58 tests of r²SCAN, PBEsol and RPBE on small cells, these settings gave forces within 0.5% of those at 600 eV with the default cores.", "charge": {"at_the_core": -1, "in_the_perfect_crystal": -1}, "binding_energy_eV": {"r²SCAN": 1.79, "HSE06": 1.79, "dielectric-dependent r²SCAN hybrid": 1.81}, "agreement": "All find attraction. They span 0.02 eV, or 1% of their mean size.", "by_charge": {"+3": {"r²SCAN at the core": "not calculated", "r²SCAN in the perfect crystal": "leaves holes in a band"}, "+1": {"r²SCAN at the core": "not calculated", "r²SCAN in the perfect crystal": "4 N at 1.83 Å, 2.0 μB, and metastable, as freeing carriers to a band gains 0.06 eV"}, "0": {"r²SCAN at the core": "4 N at 1.83–1.88 Å, 1.0 μB", "r²SCAN in the perfect crystal": "4 N at 1.82–1.84 Å, 1.0 μB", "binding_eV": {"r²SCAN": 2.81, "HSE06": 3.03}}, "−1": {"r²SCAN at the core": "4 N at 1.85–1.90 Å, 0.0 μB", "r²SCAN in the perfect crystal": "4 N at 1.82 Å, 0.0 μB", "binding_eV": {"r²SCAN": 1.79, "HSE06": 1.79}}}, "charge_levels": {"about": "Transitions between the charges that count, in eV above the perfect crystal's valence edge, so with no shallow, hydrogen-like ones. HSE06 has only the charges that r²SCAN makes stable, or nearly so, in or near its gap, at the core or in the crystal. The core's are given only within the window in which the clean core stays neutral, as judged by the clean array's bands and by opening or forming a bond to trap two carriers, with like trials of one.", "r²SCAN": {"crystal's_gap": 5.0, "in_the_perfect_crystal": {"0/−1": 0.41}, "window": [1.66, 3.68], "at_the_core": "none found", "binding_eV_with_the_Fermi_level_at_the_window's_ends": [1.79, 1.79]}, "HSE06": {"crystal's_gap": 5.79, "in_the_perfect_crystal": {"0/−1": 0.56}, "window": [1.71, 4.51], "at_the_core": {"0/−1": 1.8}, "binding_eV_with_the_Fermi_level_at_the_window's_ends": [1.88, 1.79]}}, "by_place": {"about": "r²SCAN's binding at each unlike place that it relaxed, with the charge −1 there and in the perfect crystal.", "columns": ["x from the core's middle (Å)", "y", "the clean site's volume (% over the crystal's)", "nearest atoms", "binding (eV)"], "rows": [[0.9, 2.2, 4.6, "4 N at 1.85–1.90 Å", 1.79], [-2.6, 0.4, -1.1, "4 N at 1.84–1.88 Å", 1.46], [1.9, 0.4, 1.1, "4 N at 1.83–1.87 Å", 0.89], [6.4, -6.0, 0.3, "4 N at 1.82–1.83 Å", 0.1, "between the dislocations"], [-0.6, 0.2, 11.2, "4 N + 1 B at 1.73–2.16 Å", -0.23]]}, "structures_in_r²SCAN": {"about": "Of the main states. Atoms are given in Å from the guest, with z along the line, and at the core y normal to {111}. The crystal's nearest neighbours are 1.56 Å apart. A Löwdin charge depends on its basis, and suits only a comparison of the two places.", "clean_core": {"period_ang": 2.55, "in_5.11_ang_of_line": {"rings_of_3_4_5_or_7_atoms": {}, "atoms_without_their_four_usual_neighbours": {"B bonded to 3 N": 2, "N bonded to 3 B": 2}}, "shortest_and_longest_bonds_ang": {"B–N": [1.35, 1.72]}, "least_and_greatest_bond_angle_deg": [99, 122]}, "at_the_core": {"ang_from_the_core's_middle": 2.4, "clean_site's_Voronoi_volume_percent_over_the_crystal's": 4.6, "clean_site's_neighbours": {"N": 4}, "electron's_potential_energy_at_the_clean_site_over_the_far_atoms'_eV": -0.28, "nearest_atoms": "4 N at 1.85–1.90 Å", "ang_off_its_site": 0.33, "host_atoms_that_moved_over_0.3_bonds": 0, "Lowdin_charge_e": 1.7, "moment_added_to_the_cell_muB": 0.0, "charge_correction_eV": 0.16, "atoms": ["Mg 0.00 0.00 0.00", "N 0.93 -0.50 1.52", "N 1.08 -0.58 -1.41", "N -1.68 -0.41 0.73", "N 0.08 1.86 0.37", "B -2.26 0.17 -0.52", "B 0.21 0.06 -2.36", "N -1.39 -0.39 -1.91", "B 0.95 -2.01 1.11", "B -0.67 2.26 -0.81", "B -1.58 -1.85 0.91", "B 2.32 0.07 1.38", "B 1.55 2.21 0.25", "B 2.41 0.04 -1.26", "N -0.43 -2.59 0.83", "N 0.12 1.64 -2.23", "B 1.03 -2.08 -1.56", "B 0.13 0.08 2.80"]}, "in_the_perfect_crystal": {"nearest_atoms": "4 N at 1.82 Å", "ang_off_its_site": 0.01, "host_atoms_that_moved_over_0.3_bonds": 0, "Lowdin_charge_e": 1.69, "moment_added_to_the_cell_muB": 0.0, "charge_correction_eV": 0.16, "atoms": ["Mg 0.00 0.00 0.00", "N 0.87 -0.61 1.48", "N 0.87 -0.61 -1.48", "N -1.71 -0.61 0.00", "N 0.01 1.82 0.00", "B 0.04 -0.03 2.58", "B 0.04 -0.03 -2.58", "B -2.25 -0.03 1.27", "B -2.25 -0.03 -1.27", "B -0.73 2.13 1.27", "B -0.73 2.13 -1.27", "B -1.52 -2.10 0.00", "B 1.47 2.13 0.00", "B 0.77 -2.10 1.32", "B 2.24 -0.03 1.32", "B 0.77 -2.10 -1.32", "B 2.24 -0.03 -1.32"]}}, "run_times": ["r²SCAN relaxation of the host alone in the dipole's cell, with a search for lower electronic states, in our DFT code (576 atoms): 15 s on one H100.", "a search of a defect's sites and shapes, with the learned potential PET-MAD, 2 runs (576 atoms): 575 to 667 s each on 16 vCPUs (AMD EPYC 9755).", "r²SCAN relaxation of the defect in the dipole's cell, with a search for lower electronic states, in our DFT code, 7 runs (576 atoms): 15 to 52 s each on one H100.", "relaxations with a learned potential, and not DFT, 7 runs (576 atoms): 7 to 16 s each on one shared H100.", "HSE06 single point of the defect in the dipole's cell, with a search for lower electronic states, in our DFT code, 2 runs (576 atoms): 24 to 26 s each on one H100.", "HSE06 single point of the host alone in the dipole's cell, with a search for lower electronic states, in our DFT code (576 atoms): 22 s on one H100.", "r²SCAN relaxation of carriers that the clean core traps, in the dipole's cell, with a search for lower electronic states, in our DFT code, 8 runs (576 atoms): 23 to 86 s each on one H100.", "r²SCAN relaxation of the host after the guest has left, in the dipole's cell, with a search for lower electronic states, in our DFT code (576 atoms): 23 s on one H100.", "HSE06 single point of carriers that the clean core traps, in the dipole's cell, with a search for lower electronic states, in our DFT code (576 atoms): 24 s on one H100.", "dielectric-dependent r²SCAN hybrid single point of the defect in the dipole's cell, with a search for lower electronic states, in our DFT code (576 atoms): 30 s on one H100.", "dielectric-dependent r²SCAN hybrid single point of the host alone in the dipole's cell, with a search for lower electronic states, in our DFT code (576 atoms): 36 s on one H100.", "r²SCAN relaxation of the host alone in the perfect supercell, with a search for lower electronic states, in our DFT code (576 atoms): 13 s on one H100.", "r²SCAN relaxation of the defect in the perfect supercell, with a search for lower electronic states, in our DFT code, 6 runs (576 atoms): 16 to 152 s each on one H100.", "HSE06 single point of the defect in the perfect supercell, with a search for lower electronic states, in our DFT code, 3 runs (576 atoms): 32 to 148 s each on one H100.", "HSE06 single point of the host alone in the perfect supercell, with a search for lower electronic states, in our DFT code (576 atoms): 31 s on one H100.", "dielectric-dependent r²SCAN hybrid single point of the defect in the perfect supercell, with a search for lower electronic states, in our DFT code (576 atoms): 35 s on one H100.", "dielectric-dependent r²SCAN hybrid single point of the host alone in the perfect supercell, with a search for lower electronic states, in our DFT code (576 atoms): 41 s on one H100."]}